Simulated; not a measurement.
{"formula": "Cu2MnSiSe4", "space_group": "I-42m", "property": "band gap and magnetic moments under pressure", "method": {"name": "r²SCAN, from cells of slightly less and more volume with the shape and atoms relaxed, at 0 K", "program": "dft", "known_error": "In our tests of r²SCAN on nine mostly stiff crystals without moments, the gap's dE/d ln V was on average 1.0 eV from the measured one and its dE/dP 7 meV per GPa, though a soft crystal's error per GPa can be many times that, and those tests say nothing of a magnet's slopes."}, "notes": ["The remaining notes are on the crystal's structure and ground state.", "r²SCAN can choose the wrong magnetic order, or give one to a crystal that really has none."], "caution": "The crystal's structure or ground state is in some doubt; see the notes after the results.", "structure": {"cell": {"a": 5.64, "c": 10.888}, "sites": [["Cu", "4d", 0, 0.5, 0.25], ["Mn", "2a", 0, 0, 0], ["Si", "2b", 0, 0, 0.5], ["Se", "8i", 0.231, 0.231, 0.373]], "relaxed_in": "r²SCAN", "starting_structure": "a calculated one from the Alexandria database"}, "values": {"gap_slope_with_pressure_meV_per_GPa": 44.3, "gap_slope_with_log_volume_eV": -3.01, "least_direct_gap_slope_with_log_volume_eV": -3.01, "log_moment_slope_with_log_volume": 0.09, "hydrostatic_bulk_modulus_GPa": 68.1}, "ground_state": {"method": "r²SCAN", "program": "dft", "energy_above_hull_meV_per_atom": 2, "band_gap_eV": 1.16, "magnetic_order": "antiferromagnetic"}, "notes_on_the_results": {"notes": ["With 2% less and more volume (steps of 0.02 in ln V), and the shape and atoms relaxed, in the same magnetic order, the pressure changes by +1.43 and −1.30 GPa, which is a bulk modulus of 68.1 GPa. Each 1% of volume changes a by 0.30% and c by 0.40%.", "The r²SCAN gap changes by +57 meV when squeezed and by −63 meV when stretched, so dE/d ln V is −3.01 eV and dE/dP is 44.3 meV per GPa.", "The gap stays direct, so the least direct gap has nearly the same slope.", "The integral of the spin density's size, which is 0.61 μB per atom, changes by −0.18% when squeezed and by +0.17% when stretched, so d ln m/d ln V is 0.09.", "The remaining notes are on the crystal's structure and ground state.", "Without a U, the gap in r²SCAN of a compound with moments on an open d shell can be several times too narrow."]}, "run_times": {"this_property": ["r²SCAN relaxation in a fixed cell, 7 runs (16 atoms, 120 k-points, spin-polarised): from 26 s (1 step) to 52 s (4 steps) on 16 vCPUs (AMD EPYC), summing to 4.7 min.", "r²SCAN single point with band energies, 3 runs (16 atoms, 120 k-points, spin-polarised): from 35 s (bands at 40 k-points) to 37 s (bands at 47 k-points) on 16 vCPUs (AMD EPYC), summing to 1.8 min.", "Together these used 1.7 vCPU-hours."]}}